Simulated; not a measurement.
{"formula": "C13H9MnNO5", "space_group": "Imma", "property": "altermagnetism and spin splitting", "method": {"name": "r²SCAN+rVV10", "program": "dft", "known_error": "Its classing of a given order agreed with a second analysis for all 137 antiferromagnets in our tests, and r²SCAN overstated the largest splitting by 40% in the one metal that we set against photoemission (Yang et al., arXiv:2405.12575)."}, "notes": ["These values belong to the calculated collinear order, which may well not be the real one, and another order would have others.", "The remaining notes are on the crystal's structure and ground state.", "Without a U, the gap in r²SCAN+rVV10 of a compound with moments on an open d shell can be several times too narrow.", "r²SCAN+rVV10 can choose the wrong magnetic order, or give one to a crystal that really has none."], "caution": "Some of these results are doubtful; see the notes after them.", "values": {"is_altermagnet": true, "largest_spin_moment_within_a_sphere_μB": 4.14, "wave_type": "d", "mean_splitting_in_the_top_1_eV_of_filled_states_eV": 0.008, "mean_splitting_in_the_bottom_1_eV_of_empty_states_eV": 0.014, "largest_splitting_in_those_filled_states_eV": 0.038, "is_clearly_below_other_sorts_of_order": false, "best_other_order_less_best_altermagnet_meV_per_magnetic_atom": 0.0}, "structure": {"cell": {"a": 7.184, "b": 19.56, "c": 9.202}, "sites": [["N", "4e", 0, 0.25, 0.5176], ["H", "4e", 0, 0.25, 0.9331], ["H", "8h", 0, 0.1455, 0.5191], ["H", "8h", 0, 0.14, 0.7937], ["H", "16j", 0.2033, 0.0605, 0.455], ["Mn", "4c", 0.25, 0.25, 0.25], ["C", "4e", 0, 0.25, 0.8157], ["C", "8h", 0, 0.0678, 0.0483], ["C", "8h", 0, 0.1413, 0.0957], ["C", "8h", 0, 0.1897, 0.5889], ["C", "8h", 0, 0.1889, 0.7385], ["C", "16j", 0.1677, 0.0335, 0.0242], ["O", "4e", 0, 0.25, 0.3736], ["O", "16j", 0.156, 0.1699, 0.1118]], "relaxed_in": "r²SCAN+rVV10", "starting_structure": "a measured one from the Crystallography Open Database"}, "ground_state": {"method": "r²SCAN+rVV10", "program": "dft", "energy_above_hull_meV_per_atom": 252, "magnetic_order": "antiferromagnetic"}, "notes_on_the_results": {"notes": ["In the calculated order, spins are opposed in all of the Mn–Mn pairs at 3.59 Å. The real crystal's pattern can be another.", "It is an altermagnet, of d-wave type. No translation or inversion takes one spin's atoms to the other's, but a twofold rotation does. So the two spins' bands are split, with a sign that changes across two surfaces through Γ. Of the orders that were searched, the best that isn't an altermagnet lies within 0.5 meV per Mn of it, which is too close to rank. That compares the best order of each sort on the structure and k-points of the search's rougher runs, and so leaves out what each gains by relaxing. The two oppose about the same shares of the near pairs of spins, so a list of orders by those shares may show them as one. An order that alternates from cell to cell is no altermagnet. For each of the 4 distinct ways to double the cell, the one that is most like this order was also run, with no atom moved from this order's own relaxed structure. The lowest of those, which alternates across the (010) planes, lies within 0.5 meV per Mn of it, which is too close to rank. The energy that is given for the best other order counts the lowest of the doubled cells too.", "The splittings leave out spin–orbit coupling, and are between each band and the same band of the other spin at its k-point. A mean splitting is over a mesh of 251 k-points that is skewed to keep off the planes where symmetry allows no splitting. The largest splitting found in the top 1 eV of the filled states is 0.038 eV, between −0.20 and −0.16 eV from the valence top, at a point near k = (0.28, 0.92, 0.29). Bands are paired in order of energy, which understates a splitting where they cross. Here k is in the reciprocal axes of the conventional cell."]}, "run_times": {"this_property": ["r²SCAN+rVV10 single point with band energies (58 atoms, 64 k-points, bands at 125 k-points, spin-polarised): 99 s on 16 vCPUs (AMD EPYC).", "r²SCAN+rVV10 single point, 5 runs (spin-polarised): from 33 s (58 atoms, 4×4×4 k-mesh) to 66 s (116 atoms, 32 k-points) on 16 vCPUs (AMD EPYC), summing to 4.1 min.", "Together these used 93 vCPU-minutes."]}}